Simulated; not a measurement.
{"formula": "CsBa2SnS4Cl", "space_group": "P2_1/c", "property": "the band gap in LAK, TASK, mTASK or HLE17, semilocal stand-ins for a hybrid", "method": {"name": "a meta-GGA made for gaps, starting from the crystal as relaxed in r²SCAN+rVV10", "program": "VASP 6.6.1", "settings": {"functional": "TASK"}, "run_in": "TASK", "in_general": "Each meta-GGA is self-consistent on the ground state's structure and magnetic order, without spin–orbit coupling. Against measured gaps, our mean signed errors for s–p semiconductors and for insulators over 4.5 eV were: TASK +0.1 and −0.5 eV, mTASK +0.4 and +0.5, LAK −0.2 and −2.4, HLE17 −0.3 and −1.7, and r²SCAN −0.6 and −2.5. All were low for oxides with empty d shells, and TASK averaged −0.7 in oxides and fluorides. VASP gives the levels, and our own scripts find the band edges. Any check in GPAW calls Libxc through a wrapper of our own for LAK and HLE17, and makes some of its PAW files afresh."}, "structure": {"cell": {"a": 9.986, "b": 8.824, "c": 12.534, "beta": 90.74}, "sites": [["Cs", "4e", 0.0214, 0.0844, 0.328], ["Ba", "4e", 0.2473, 0.6032, 0.4769], ["Ba", "4e", 0.4798, 0.0936, 0.3219], ["Sn", "4e", 0.2576, 0.1883, 0.5995], ["S", "4e", 0.06, 0.1746, 0.0582], ["S", "4e", 0.2809, 0.1279, 0.7852], ["S", "4e", 0.2828, 0.5387, 0.9991], ["S", "4e", 0.4466, 0.1585, 0.0619], ["Cl", "4e", 0.2832, 0.6713, 0.7262]], "relaxed_in": "r²SCAN+rVV10", "starting_structure": "a measured one from the Crystallography Open Database"}, "values": {"band_gap_in_TASK_in_eV": 3.69, "excess_of_the_least_direct_gap_over_the_band_gap_in_TASK_in_eV": 0.02}, "notes_on_the_results": {"notes": ["Band gap in TASK, by VASP, on the structure that r²SCAN+rVV10 gave: 3.69 eV, indirect, from Γ to a point near k = (0, 0.42, 0.02). The least direct gap is 3.71 eV, at a point near k = (0.01, 0.42, 0.14). Here k is in the reciprocal axes of the conventional cell.", "Band gap in r²SCAN+rVV10 itself, by our DFT code in the ground state: 3.14 eV, indirect, from Γ to a point near k = (0.01, 0.44, 0.07)."]}, "run_times": {"this_calculation": ["VASP, TASK ground state and band-edge search (36 atoms, 12 k-points): 88 min on 16 vCPUs (AMD EPYC)."]}}